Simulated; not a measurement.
{"formula": "K3Cu3Th2S7", "space_group": "Cmcm", "property": "relaxed structure and ground state", "method": {"name": "RPBE", "program": "dft", "in_general": "The crystal is relaxed with density functional theory in a plane-wave PAW code, using RPBE, a GGA functional, with spin. DFT starts from a learned potential's guess (PET-MAD or PET-OMat) where that lies near the starting structure, and from the starting structure too where the guess goes far. A few collinear magnetic orders are tried wherever a moment survives, and the relaxation keeps the starting symmetry unless such an order lowers it. All this is at 0 K, for perfectly ordered crystals, without zero-point energy, spin–orbit coupling, a Hubbard U or long-range dispersion forces.", "caveats": ["Its structure was published in Pbcn, which lies within 0.1 Å of Cmcm, the group used here."]}, "notes": ["Thorium has no stable isotope, so this crystal is radioactive."], "values": {"volume_Å3_per_atom": 25.53, "density_g_per_cm3": 4.32, "formation_energy_eV_per_atom": -1.29, "band_gap_eV": 1.51, "least_direct_gap_eV": 1.51, "magnetic_order": "none"}, "structure": {"cell": {"a": 4.126, "b": 14.854, "c": 24.989}, "sites": [["K", "4c", 0, 0.0686, 0.25], ["K", "8f", 0, 0.4502, 0.5645], ["Cu", "4c", 0, 0.3396, 0.25], ["Cu", "8f", 0, 0.2631, 0.0377], ["Th", "8f", 0, 0.1914, 0.6418], ["S", "4c", 0, 0.7507, 0.25], ["S", "8f", 0, 0.1456, 0.5327], ["S", "8f", 0, 0.1864, 0.1208], ["S", "8f", 0, 0.4282, 0.1717]], "relaxed_in": "RPBE", "starting_structure": "a calculated one from the Materials Project", "before_relaxation": {"space_group": "Cmcm", "cell": {"a": 4.068, "b": 14.262, "c": 24.76}, "sites": [["K", "4c", 0, 0.0692, 0.25], ["K", "8f", 0, 0.4539, 0.5622], ["Cu", "4c", 0, 0.3406, 0.25], ["Cu", "8f", 0, 0.2633, 0.0376], ["Th", "8f", 0, 0.1908, 0.6419], ["S", "4c", 0, 0.7488, 0.25], ["S", "8f", 0, 0.1426, 0.5326], ["S", "8f", 0, 0.1825, 0.12], ["S", "8f", 0, 0.4334, 0.1726]]}}, "measured": ["Measured at an unlisted temperature, in space group Pbcn: a = 4.051 Å, b = 14.023 Å and c = 24.633 Å (Selby et al., Inorganic Chemistry, 2005; COD 4309517). The relaxed volume is 9.4% larger. The relaxed crystal is more symmetric than the measured one: its cell's shape differs by strains of up to 2.8%, and its atoms are displaced by up to 0.11 Å. The measured crystal has twice as many atoms in its primitive cell."], "notes_on_the_results": {"notes": ["Relaxed K₃Cu₃Th₂S₇: space group Cmcm, 30 atoms in the primitive cell, 25.53 Å³ per atom, 4.32 g/cm³", "Neighbours: K1 has 8 S (2 at 3.40, 4 at 3.53 and 2 at 3.67 Å). K2 has 7 S at 3.22 to 3.65 Å and 1 K at 3.55 Å. Cu1 has 4 S (2 at 2.36 and 2 at 2.45 Å) and 4 Th at 3.43 Å [CuS₄ tetrahedron, angles 108 to 115°]. Cu2 has 4 S (1 at 2.37, 2 at 2.47 and 1 at 2.48 Å), 2 Cu at 2.82 Å and 2 Th at 3.39 Å [CuS₄ tetrahedron, angles 106 to 113°]. Th has 6 S at 2.80 to 2.84 Å and 4 Cu (2 at 3.39 and 2 at 3.43 Å) [ThS₆ octahedron, angles 85 to 96°]. S1 has 2 Cu at 2.45 Å (115° apart), 2 Th at 2.84 Å and 2 K at 3.40 Å. S2 has 3 Cu (2 at 2.47 and 1 at 2.48 Å), 1 Th at 2.81 Å and 4 K (2 at 3.49 and 2 at 3.65 Å). S3 has 1 Cu at 2.37 Å, 2 Th at 2.80 Å and 3 K (2 at 3.22 and 1 at 3.67 Å). S4 has 1 Cu at 2.36 Å, 2 Th at 2.82 Å and 3 K (1 at 3.23 and 2 at 3.53 Å). The shortest K–Cu distance is 3.77 Å.", "Formation energy: −1.290 eV per atom, from bcc K (space group Im-3m), fcc Cu (space group Fm-3m), fcc Th (space group Fm-3m) and orthorhombic S₈ (space group Fddd).", "Magnetism: no moments survive from a start with parallel spins.", "Band gap (RPBE): 1.51 eV, direct, at the zone-boundary point k = (0, 1, 0). Here k is in the reciprocal axes of the conventional cell."]}, "run_times": {"this_calculation": ["The learned potential PET-MAD, first guess at the structure, which DFT may not use (30 atoms): 20 s on 4 vCPUs (AMD EPYC).", "RPBE single point, 2 runs (30 atoms): 28 s (54 k-points) and 29 s (20 k-points, spin-polarised) on 4 vCPUs (AMD EPYC).", "RPBE relaxation (30 atoms, 20 k-points, 7 steps): 28 s on 16 vCPUs (AMD EPYC).", "RPBE single point with band energies (30 atoms, 20 k-points, bands at 44 k-points): 19 s on 16 vCPUs (AMD EPYC).", "RPBE single point with band energies, 2 runs (30 atoms, 20 k-points): 18 s (bands at 9 k-points) and 19 s (bands at 7 k-points) on 4 vCPUs (AMD EPYC).", "Together these used 20 vCPU-minutes."]}}